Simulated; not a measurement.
{"formula": "BiMg2VO6", "space_group": "Pnma", "property": "relaxed structure and ground state", "method": {"name": "HSEsol", "program": "dft", "in_general": "The crystal is relaxed with density functional theory in a plane-wave PAW code, using HSEsol, a hybrid of PBEsol with a quarter of exact exchange at short range, with spin. DFT starts from a learned potential's guess (PET-MAD or PET-OMat) where that lies near the starting structure, and from the starting structure too where the guess goes far. A few collinear magnetic orders are tried wherever a moment survives, and the relaxation keeps the starting symmetry unless such an order lowers it. All this is at 0 K, for perfectly ordered crystals, without zero-point energy, spin–orbit coupling, a Hubbard U or long-range dispersion forces. Here r²SCAN relaxes each crystal first and searches its magnetic orders. HSEsol then relaxes it again on a coarser k-mesh, and its energy is corrected to the usual mesh by the change that r²SCAN shows between the two. In HSE06, where we tested it, that leaves an error of about 2 meV per atom in an insulator, and up to 20 in a metal. Where both functionals give a crystal no moments and a gap of over 0.15 eV, and r²SCAN shows that the coarser mesh displaces its structure, that is corrected in the same way.", "caveats": ["Spin–orbit coupling, which is left out, may narrow this gap. In our tests on 266 insulators with bismuth, pooled over methods from PBE and r²SCAN to hybrids and G₀W₀, it took 0.45 eV off the gap in the median, and up to 1.7.", "HSEsol keeps HSE06's screening length, which HSE06's authors chose partly by its agreement with 13 solids' measured band gaps, and this crystal may have been among them."]}, "structure": {"cell": {"a": 12.135, "b": 5.401, "c": 7.857}, "sites": [["Bi", "4c", 0.0922, 0.25, 0.0126], ["Mg", "4c", 0.406, 0.25, 0.1868], ["Mg", "4c", 0.4157, 0.25, 0.8007], ["V", "4c", 0.1986, 0.25, 0.4785], ["O", "4c", 0.2571, 0.25, 0.287], ["O", "4c", 0.2949, 0.25, 0.6297], ["O", "8d", 0.0072, 0.503, 0.831], ["O", "8d", 0.1176, 0.508, 0.4928]], "relaxed_in": "HSEsol", "starting_structure": "a calculated one from the Materials Project", "before_relaxation": {"space_group": "Pnma", "cell": {"a": 12.492, "b": 5.525, "c": 8.015}, "sites": [["Bi", "4c", 0.0907, 0.25, 0.0127], ["Mg", "4c", 0.4052, 0.25, 0.1878], ["Mg", "4c", 0.4153, 0.25, 0.8012], ["V", "4c", 0.1984, 0.25, 0.4813], ["O", "4c", 0.2592, 0.25, 0.2892], ["O", "4c", 0.2935, 0.25, 0.6366], ["O", "8d", 0.0074, 0.5021, 0.8287], ["O", "8d", 0.1173, 0.5103, 0.4934]]}}, "values": {"volume_Å3_per_atom": 12.87, "density_g_per_cm3": 5.22, "formation_energy_eV_per_atom": -2.382, "band_gap_eV": 4.6, "least_direct_gap_eV": 4.6, "magnetic_order": "none"}, "notes_on_the_results": {"notes": ["Relaxed BiMg₂VO₆: space group Pnma, 40 atoms in the primitive cell, 12.87 Å³ per atom, 5.22 g/cm³", "Neighbours: Bi has 5 O (2 at 2.18, 2 at 2.23 and 1 at 2.94 Å) [2 more O at 3.16 Å]. Mg1 and Mg2 have 5 O at 1.97 to 2.04 Å [MgO₅ square pyramid]. V has 4 O (1 at 1.66, 1 at 1.67 and 2 at 1.71 Å) [VO₄ tetrahedron]. O1 has 1 V at 1.66 Å, 1 Mg at 1.97 Å and 1 Bi at 2.94 Å. O2 has 1 V at 1.67 Å and 1 Mg at 1.99 Å. O3 has 2 Mg at 2.04 Å and 2 Bi at 2.18 and 2.23 Å. O4 has 1 V at 1.71 Å and 2 Mg at 2.03 and 2.04 Å. The shortest Mg–Mg distance is 3.04 Å, Bi–Mg 3.26 Å, Mg–V 3.34 Å, Bi–Bi 3.51 Å and Bi–V 3.72 Å.", "Formation energy: −2.382 eV per atom, from rhombohedral Bi (space group R-3m), hcp Mg (space group P6_3/mmc), bcc V (space group Im-3m, ferromagnetic in the lowest state that our search found in HSEsol, unlike the real metal) and O₂ molecules.", "Magnetism: no moments.", "r²SCAN had relaxed the crystal to 13.20 Å³ per atom.", "Band gap (HSEsol): 4.60 eV, direct, at a point near k = (0, 0, 0.44). The valence bands are as high at a point near k = (0.01, 0.13, 0.47), to within 0.01 eV. Spin–orbit coupling, which is left out, may narrow this gap. In our tests on 266 insulators with bismuth, pooled over methods from PBE and r²SCAN to hybrids and G₀W₀, it took 0.45 eV off the gap in the median, and up to 1.7. On this structure r²SCAN's gap is 3.80 eV, and direct. Here k is in the reciprocal axes of the conventional cell."]}, "run_times": {"this_calculation": ["The learned potential PET-OMat, first guess at the structure, which DFT may not use (40 atoms): 9 s on 4 vCPUs (AMD EPYC).", "r²SCAN single point, 3 runs (40 atoms): from 12 s (105 k-points) to 27 s (24 k-points, spin-polarised) on 16 vCPUs, summing to 54 s.", "r²SCAN single point (40 atoms, 8 k-points): 10 s on 4 vCPUs (AMD EPYC).", "r²SCAN relaxation (40 atoms, 24 k-points, 7 steps): 26 s on 16 vCPUs (Intel Xeon).", "HSEsol relaxation (40 atoms, 8 k-points, 8 steps): 7.1 min on 16 vCPUs (AMD EPYC).", "r²SCAN single point with band energies, 4 runs (40 atoms, 24 k-points): from 12 s (bands at 34 k-points) to 21 s (bands at 60 k-points) on 16 vCPUs, summing to 67 s.", "HSEsol single point with band energies (40 atoms, 18 k-points, bands at 2 k-points): 4.9 min on 16 vCPUs (AMD EPYC).", "Together these used 3.9 vCPU-hours."]}}